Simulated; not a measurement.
{"film": "amorphous In–Ga oxide (In:Ga = 2:1)", "defect": "one added H", "method": "Plane-wave PAW DFT in VASP 6.6.1, with the potentials In_d, Ga_d_GW, Zn, O and H, at 450 eV, in a periodic amorphous cell of about 72 metal atoms, made self-consistent at the one k-point (¼, ¼, ¼). Each run begins with a rough one in PBEsol, which in a charged cell gives a BRMIX warning, as it starts from neutral atoms. Every run is a single point at a structure that r²SCAN relaxed in our DFT code, in a cell that a learned potential had quenched. A defect's structure is a minimum from a search about one site. It needn't be the lowest there, nor its charge the stable one. The cell has one defect for about 100 O, and a uniform background cancels any charge. Its O are matched to the perfect film's by the least movement, which also names any vacant site, and a distance from the defect is from the nearest of that site and its H. r²SCAN and LAK are meta-GGAs, and HSE06 is a screened hybrid. A quadrupole coupling, as NMR sees it, is C_Q = eQV_zz/h, where V_zz is the largest principal value in size of the electric field gradient at the nucleus, with the atoms at rest and no spin. η is that tensor's asymmetry, from 0 to 1, and near 1 the sign of C_Q means little. Q is 2.85783 for ²H, −25.58 for ¹⁷O, 772 for ¹¹⁵In, 107 for ⁷¹Ga and 122 for ⁶⁷Zn, in mb (Pyykkö, Mol. Phys. 116, 1328, 2018), the last good to 8%. The cores are frozen, so their polarisation is left out. The atoms described are any H, any hydroxyl's O, the nearest metal to any H on metal and, where electrons are trapped, the nearby metal or pair of metals whose spheres gain most s electrons in r²SCAN. Beside an H, those must also match the metals that hold the electrons in our DFT code. If that leaves no O or no metal, the most changed one is added, which is that within 4 Å whose 1s level the defect moves most, up or down. In, Ga and Zn count as bonded to O within 2.65, 2.35 and 2.5 Å, and to H within 2.45, 2.2 and 2.25, and H to O within 1.3.", "film's_making": "The film is modelled by 8 cubic, periodic and stoichiometric cells of 180 atoms, with no surface and no hydrogen of their own. A learned potential cooled each from a melt, at 10 K/ps from 1,900 to 700 K, at no pressure. r²SCAN relaxed the cells to zero pressure, though a cube keeps a shear stress of about 1 GPa, and aged them: it put a vacancy (neutral, and +2) or a proton at each O, or a hydride beside each metal atom, relaxed, undid that and relaxed again, and kept any form that was over 0.04 eV lower with no O–O or metal–metal bond. A wider search can still find lower ones. A sputtered or ALD film isn't made so, and its structure may differ.", "known_errors": "Against PySCF's r²SCAN with all electrons in 11 small molecules, the gradients at In, Ga and Zn were on average 10 to 12% too small with the usual potentials, and 2 to 4% with semicore ones, which free the next s and p shells. With either they were about 4% too small at O, and 3% too large at H. In four cells of amorphous InGaZnO₄, semicore potentials raised In's by 10%, Ga's by 9% and Zn's by 4%. No value here is corrected for that. In five defects' cells with the usual potentials, a cutoff of 600 eV or four k-points moved an element's in r²SCAN by under 1% on average. No larger cell was tried, and no second code has repeated a film.", "lab_check": "Against seven measured couplings of Zn, Ga and O in crystalline oxides and hydroxides, r²SCAN's median miss was 20%, which misses our bar of 15%, LAK's 20% and HSE06's 18%. r²SCAN's were 20 to 26% too small at three Ga, 43% at the one Zn, and up to 17% too large at three O. With semicore potentials, which we tried afterwards, its median miss was 18%. We found none at In or H, or in a film.", "series": "Quadrupole couplings: added H atoms in amorphous In–Ga oxide (In:Ga = 2:1)", "cell": {"name": "cell 3, site 146", "atoms_with_no_defect": "In48 Ga24 O108", "side_Å": 13.19, "film's_density_g/cm³": 6.44}, "charge": "+1", "hydrogen_is": "a hydroxyl", "atoms_within_4_Å_of_the_defect_or_described_below,_by_their_numbers_in_this_cell,_xyz_in_Å": "H 180: 0.00 0.00 0.00; O 90: -0.90 -0.16 -0.34; O 86: 1.89 -0.59 0.41; O 89: -0.61 0.50 2.39; Ga 64: -1.97 -0.47 1.61; In 8: -1.19 -2.28 -0.79; In 47: 2.01 -0.93 -1.67; In 42: -2.20 1.62 -0.80; O 131: 1.57 2.28 0.81; O 72: -0.86 -2.27 1.65; O 79: 0.89 -2.67 -0.95; O 99: 1.95 1.15 -2.00; Ga 52: 2.75 0.88 1.07; In 21: 0.79 2.78 -1.18; In 41: 1.40 -2.52 1.26; O 170: -0.75 1.89 -2.41; O 146: -1.01 3.02 0.29; O 176: -2.99 1.04 1.10; O 144: -2.96 -1.70 0.35; In 0: -0.26 2.58 2.29; In 7: 0.74 -0.27 3.74; O 109: 2.71 0.43 2.85", "nuclei": [{"nucleus": "²H of atom 180", "is": "a hydroxyl's H", "neighbours_(and_how_many_O_each_metal_has)": "nearest O at 0.979 and 2.02 Å; its O has In at 2.18 Å (6 O), Ga at 2.24 Å (6 O), In at 2.25 Å (6 O)", "C_Q_MHz": {"r²SCAN": 0.253, "LAK": 0.252, "HSE06": 0.254}, "η": {"r²SCAN": 0.03, "LAK": 0.03, "HSE06": 0.03}}, {"nucleus": "¹⁷O of atom 90", "is": "a hydroxyl's O", "neighbours_(and_how_many_O_each_metal_has)": "In at 2.18 Å (6 O), Ga at 2.24 Å (6 O), In at 2.25 Å (6 O); H at 0.979 Å", "from_the_defect_Å": 0.98, "in_the_perfect_film": "Ga at 2.01 Å (6 O), In at 2.07 Å (6 O), In at 2.11 Å (6 O)", "moved_from_there_Å": 0.14, "in_the_perfect_film_in_r²SCAN": {"C_Q_MHz": 3.51, "η": 0.84}, "C_Q_MHz": {"r²SCAN": -5.86, "LAK": -6.17, "HSE06": -5.83}, "η": {"r²SCAN": 0.66, "LAK": 0.57, "HSE06": 0.7}}, {"nucleus": "⁷¹Ga of atom 64", "is": "the most changed metal within 4 Å", "neighbours": "O at 1.84, 1.89, 1.99, 2.02, 2.11 and 2.24 Å; nearest metal Ga at 2.90 Å", "from_the_defect_Å": 2.59, "in_the_perfect_film": "O at 1.85, 1.91, 2.01, 2.06, 2.11 and 2.13 Å; nearest metal Ga at 2.95 Å", "moved_from_there_Å": 0.19, "in_the_perfect_film_in_r²SCAN": {"C_Q_MHz": -13.0, "η": 0.89}, "C_Q_MHz": {"r²SCAN": 20.1, "LAK": 20.4, "HSE06": 20.7}, "η": {"r²SCAN": 0.66, "LAK": 0.65, "HSE06": 0.65}}], "other_atoms_within_4_Å": {"columns": "the atom (and its neighbours), its distance from the defect in Å, C_Q in MHz in the perfect film in r²SCAN, the same here in r²SCAN, LAK and HSE06, and η here in r²SCAN", "rows": ["O 86 (In2Ga) 2.02 5.36 4.03 3.69 4.28 0.71", "O 89 (In2Ga) 2.52 5.30 5.13 4.66 5.43 0.33", "In 8 (6 O) 2.69 -234 -160 -158 -170 0.95", "In 47 (5 O) 2.77 104 108 107 113 0.79", "In 42 (6 O) 2.84 121 169 167 177 0.41", "O 131 (In3Ga) 2.89 -2.60 -2.35 2.22 -2.46 0.99", "O 72 (In3Ga2) 2.93 -2.47 -2.26 -2.19 -2.32 0.61", "O 79 (In5) 2.97 1.92 2.61 2.50 2.70 0.21", "O 99 (In2Ga) 3.02 3.55 3.09 2.85 3.27 0.35", "Ga 52 (4 O) 3.08 -10.7 7.8 7.9 8.2 0.58", "In 21 (6 O) 3.12 -194 -223 -221 -235 0.45", "In 41 (6 O) 3.15 -176 216 213 230 0.76", "O 170 (In4) 3.15 2.70 2.61 2.46 2.71 0.79", "O 146 (In4) 3.20 2.80 2.45 2.35 2.57 0.94", "O 176 (InGa2) 3.35 5.77 6.09 5.82 6.27 0.48", "O 144 (In2Ga2) 3.43 -2.31 1.57 1.46 1.65 0.94", "In 0 (6 O) 3.46 313 303 300 318 0.66", "In 7 (5 O) 3.82 -338 -347 -345 -368 0.72", "O 109 (InGa2) 3.96 3.03 3.12 2.92 3.25 0.87"]}, "run_times": ["r²SCAN ground state, with core levels and field gradients, in VASP, 2 runs (180 to 181 atoms): 1,094 to 1,109 s each on 16 vCPUs (AMD EPYC, Intel Xeon).", "LAK ground state, with core levels and field gradients, in VASP (181 atoms): 1,078 s on 16 vCPUs (AMD EPYC).", "HSE06 ground state, with core levels and field gradients, in VASP (181 atoms): 4,152 s on 16 vCPUs (AMD EPYC)."]}